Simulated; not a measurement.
{"formula": "Ag6MnCl12", "space_group": "R-3", "property": "electric field gradients and quadrupole couplings", "method": {"name": "r²SCAN+U+rVV10 (U = 1.7 eV on Mn)", "program": "dft", "known_error": "In our tests on 74 crystals, none a known magnet or with a U, 83 quadrupole couplings lay typically 10% from the measured ones, but small ones can be far off, and in four salts with nearly degenerate d orbitals Fe's Mössbauer splittings were mostly 1.6 to 3 times too large."}, "notes": ["The gradients are for atoms at rest. Vzz is the tensor's principal value of largest size. A coupling is the size of eQVzz/h, for the isotope's tabulated quadrupole moment Q (Stone, IAEA, INDC(NDS)-0833, 2021). A site's number counts its element's sites in the structure's order.", "The gradients are those of the magnetic state, whose order, uneven filling of the orbitals or slight distortion can give a site a gradient or an asymmetry that the structure's symmetry forbids. Where it makes a site's atoms differ, the largest is given. An NQR line leaves out the hyperfine field of that order, which would split it.", "The remaining notes are on the crystal's structure and ground state.", "r²SCAN+U+rVV10 can choose the wrong magnetic order, or give one to a crystal that really has none."], "caution": "Some of these results are doubtful; see the notes after them.", "values": {"sites": {"Ag": {"Vzz_1e21_V_per_m2": -1.75, "asymmetry": 0.69}, "Mn": {"Vzz_1e21_V_per_m2": -0.08, "asymmetry": 0.0, "isotope": "55Mn", "quadrupole_coupling_size_MHz": 0.623, "highest_NQR_line_MHz": 0.187}, "Cl1": {"Vzz_1e21_V_per_m2": -13.3, "asymmetry": 0.61, "Vzz_axis": "at 81° to its shortest bond (to Ag)", "isotope": "35Cl", "quadrupole_coupling_size_MHz": 26.2, "highest_NQR_line_MHz": 13.9}, "Cl2": {"Vzz_1e21_V_per_m2": -12.1, "asymmetry": 0.66, "Vzz_axis": "at 87° to its shortest bond (to Mn)", "isotope": "35Cl", "quadrupole_coupling_size_MHz": 23.9, "highest_NQR_line_MHz": 12.8}}}, "structure": {"cell": {"a": 11.263, "c": 11.739}, "sites": [["Ag", "18f", 0.0321, 0.2644, 0.6642], ["Mn", "3a", 0, 0, 0], ["Cl", "18f", 0.0093, 0.1971, 0.3806], ["Cl", "18f", 0.0014, 0.1777, 0.8811]], "relaxed_in": "r²SCAN+U+rVV10 (U = 1.7 eV on Mn)", "starting_structure": "a calculated one from the Alexandria database"}, "ground_state": {"method": "r²SCAN+U+rVV10", "program": "dft", "energy_above_hull_meV_per_atom": 29, "magnetic_order": "ferromagnetic"}, "notes_on_the_results": {"notes": ["By Löwdin's projections, Cl1's p orbital along the axis of Vzz holds 1.96 electrons, and the two across it 1.77 each on average; Cl2's p orbital along the axis of Vzz holds 1.96 electrons, and the two across it 1.79 each on average. These counts move charge from anions to cations, so they compare only between sites with like neighbours, and to about 0.03 electron. In our tests an imbalance of under 0.2 electron followed the gradient poorly.", "At Ag and Mn, a coarser mesh of k-points may change the gradient by up to a quarter, or by 0.04 × 10²¹ V/m² where it is small.", "The remaining notes are on the crystal's structure and ground state.", "The crystal's relaxation moved far from the starting structure.", "The crystal's strongest bonds, judged by their lengths, formed layers before its relaxation, and now form a three-dimensional network.", "The electrons with a U may settle in several states, and this is the lowest that a search found in this cell.", "The crystal comes out as a metal with its U, which suits insulators: a U favours moments, and an order of charges or orbitals that would open a gap can be missed."]}, "run_times": {"this_property": ["r²SCAN+U+rVV10 single point with electric field gradients, 2 runs (19 atoms, spin-polarised): 36 s (250 k-points) and 70 s (540 k-points) on 16 vCPUs (AMD EPYC).", "r²SCAN+U+rVV10 single point (19 atoms, 432 k-points, spin-polarised): 2.7 min on 16 vCPUs (Intel Xeon).", "Together these used 72 vCPU-minutes."]}}